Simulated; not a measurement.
{"formula": "CrSe2", "space_group": "P6_3/mmc", "property": "refractive index and optical absorption", "method": {"name": "r²SCAN+rVV10 by independent particles, moved to HSE06's gap, without excitons, local fields, phonons or spin–orbit coupling", "program": "dft", "known_error": "We have no test on magnets, and in our tests on 54 other crystals with direct gaps over 1.2 eV, it missed the refractive index measured below the gap by 3% on average."}, "notes": ["In a magnet one shift for all transitions is crude, and those within an ion's own shell, which colour many such crystals, are missing. Its magnetic order, with its orbitals, has less symmetry than the given structure, and so adds to any difference between polarisations. Domains, or warmth, would average that part out. Local fields would lower the index and the absorption most for light polarised perpendicular to its layers. In our tests on four layered semiconductors, that index less the one within the layers was 0.2 to 0.6 too high, so a large birefringence may be half the real one, and a small one many times too small or of the wrong sign.", "HSE06 can open a false gap in a magnetic chalcogenide, pnictide or intermetallic compound of V, Cr, Fe, Co or Ni that is really a metal, or make a real gap far too wide: in one of our tests three times the measured one.", "The onsets share the error of HSE06's gap. In our tests on 44 magnetic insulators of 3d metals, HSE06 missed the measured gap, mostly an edge of absorption, by 0.7 eV on average, and was usually too wide.", "The remaining notes are on the crystal's structure and ground state.", "Without a U, the gap in r²SCAN+rVV10 of a compound with moments on an open d shell can be several times too narrow.", "r²SCAN+rVV10 can choose the wrong magnetic order, or give one to a crystal that really has none."], "caution": "Some of these results are doubtful; see the notes after them.", "structure": {"cell": {"a": 3.3, "c": 12.868}, "sites": [["Cr", "2c", "1/3", "2/3", 0.25], ["Se", "4f", "1/3", "2/3", 0.628]], "relaxed_in": "r²SCAN+rVV10", "starting_structure": "a guess, made by putting other elements into another crystal's structure, and relaxing or resizing it with learned potentials"}, "values": {"refractive_index_at_long_wavelengths": 4.7, "electronic_permittivity": 22.1, "refractive_index_at_589_nm": 3.97, "refractive_index_at_589_nm_by_polarisation": {"across c": 4.01, "along c": 3.94}, "birefringence_at_long_wavelengths": 2.127, "birefringence_at_589_nm": 0.613, "abbe_number": null, "onset_of_direct_absorption_at_1_per_μm_eV": 0.71, "onset_above_band_gap_eV": 0.34, "onset_of_direct_absorption_at_10_per_μm_eV": 0.78, "direct_absorption_at_589_nm_per_μm": 23, "efficiency_of_an_ideal_solar_cell_0.5_μm_thick_by_direct_absorption_percent": 7.2}, "ground_state": {"method": "r²SCAN+rVV10", "program": "dft", "energy_above_hull_meV_per_atom": 150, "magnetic_order": "antiferromagnetic", "kind_of_order_is_decided_in_this_method": false}, "notes_on_the_results": {"notes": ["Every transition is moved up by 0.14 eV, which makes the least direct gap 0.70 eV, as in HSE06. The band gap in HSE06 is 0.37 eV, and without phonons nothing is absorbed between the two.", "The transition across r²SCAN+rVV10's least direct gap is weak: its Kane energy 2|p|²/m is 0.06 eV, as a mean over polarisations (0.10 across c and 0.00 along c). The first transition at that point whose mean Kane energy is 1 eV or more lies 1.43 eV higher. But absorption is strong just above that gap, so the transition across the least direct gap doesn't describe the edge.", "Some polarisation reaches 1 per μm at 0.70 eV, and at 0.79 eV all of them do, a spread of 0.09 eV. By axis, it is first reached at 0.70 eV across c and 0.79 eV along c.", "Up to 8 eV, the mean ε₂, smoothed, has peaks of 35 at 0.9 eV, 14 at 2.4 eV and 17 at 3.5 eV.", "Light of 589 nm lies above the direct gap, so the index there is the real part of a complex one, which we haven't tested and which can change fast with the wavelength. The mean index doesn't rise from 656 nm to 486, where it is 3.86 and 3.44, so it has no Abbe number.", "Sunlight (AM1.5G) offers 67.3 mA/cm² above the band gap of 0.37 eV, of which a film 500 nm thick on a mirror, with no reflection at its front, absorbs 60.2 by direct transitions. With only the radiative loss of a perfect absorber with that gap, a film's efficiency would be 7.2%.", "The order of its spins splits polarisations that the given structure makes alike, so the spread of the onsets is unsure, and the birefringence may owe something to that order.", "The remaining notes are on the crystal's structure and ground state.", "Another structure of this formula, one from the Materials Project in space group P-3m1, lies 107 meV per atom below the crystal.", "The magnetic order is undecided, since the states that were compared may fill their orbitals differently.", "In its magnetic order, a distortion strains the crystal by up to 0.8% and shifts atoms by up to 0.05 Å, which is averaged out in the structure that is given."]}, "run_times": {"this_property": ["HSE06 single point with band energies (24 atoms, 18 k-points, bands at 10 k-points, spin-polarised): 1.7 min on 32 vCPUs (AMD EPYC).", "PBEsol+U single point, 4 runs (24 atoms, 8 k-points, spin-polarised): 15 to 21 s each on 4 vCPUs (AMD EPYC), summing to 71 s.", "PBEsol+U search for the lowest filling of the orbitals (24 atoms, 8 k-points, spin-polarised, light settings): 23 s on 4 vCPUs (AMD EPYC).", "HSE06 single point (24 atoms, 18 k-points, spin-polarised): 11 min on 16 vCPUs (AMD EPYC).", "r²SCAN+rVV10 single point with independent-particle optics, 2 runs (24 atoms, 144 k-points, spin-polarised): 88 s (1 k-point for the optics, 74 empty bands) and 71 min (133 empty bands) on 16 vCPUs (AMD EPYC).", "Together these used 23 vCPU-hours."]}}